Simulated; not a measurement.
{"formula": "MgHgS2", "space_group": "Cm", "property": "spin–orbit splittings at the band edges", "method": {"name": "r²SCAN with spin–orbit coupling", "program": "dft", "known_error": "In our tests on 11 semiconductors with no atom heavier than tellurium, r²SCAN's split-off energies were typically 5% under the measured ones (in Carrier and Wei, arXiv:cond-mat/0403409), while its gaps are usually too narrow, and its spin splittings have had only one test against measurement (Sakano et al., arXiv:1205.3005)."}, "notes": ["The bands, and so the gap, were made self-consistent with spin–orbit coupling, with no atom moved.", "Coordinates of k are in the reciprocal axes of the conventional cell.", "The remaining notes are on the crystal's structure and ground state.", "The gap in r²SCAN is typically 20 to 30% too narrow, by our tests."], "structure": {"cell": {"a": 15.081, "b": 4.116, "c": 7.058, "beta": 117.5}, "sites": [["Mg", "2a", 0, 0, 0], ["Mg", "2a", 0.255, 0, 0.5928], ["Hg", "2a", 0.5037, 0, 0.4975], ["Hg", "2a", 0.748, 0, 0.0805], ["S", "2a", 0.0712, 0, 0.3911], ["S", "2a", 0.313, 0, 0.3206], ["S", "2a", 0.5568, 0, 0.9], ["S", "2a", 0.8156, 0, 0.8062]], "relaxed_in": "r²SCAN", "starting_structure": "a calculated one from the Alexandria database"}, "values": {"r²SCAN_gap_without_the_coupling_eV": 1.48, "r²SCAN_gap_with_the_coupling_eV": 1.47, "valence_top_at": "near k = (0.01, 0.01, −0.01)", "conduction_bottom_at": "Γ", "valence_spin_splitting_meV": 7, "valence_spin_splitting_coefficient_α_eV_Å": 0.32, "conduction_spin_splitting_meV": 0, "conduction_spin_splitting_coefficient_α_eV_Å": 0.12}, "ground_state": {"method": "r²SCAN", "program": "dft", "energy_above_hull_meV_per_atom": 36, "magnetic_order": "none"}, "notes_on_the_results": {"notes": ["Without the coupling, the valence edge at Γ has three levels within 216 meV. With it, the second pair of levels there lies 21 meV lower than the first, and the third 226 meV lower. The closest fit to one threefold level has a split-off energy of 30 meV. That doesn't count as a value, since unrelated levels can fit so small an energy by chance.", "Without the coupling, the conduction edge isn't a threefold level that lies clear of the other bands, so it gets no split-off energy.", "Spins at the valence edge: the band's two branches lie 6.7 meV apart. The edge lies 0.014 Å⁻¹ from Γ, where time reversal makes them meet, and 1.6 meV higher than the band there. Near Γ they part by 2αk, with a linear coefficient α of 0.32 eV Å along [0 1 0], 0.09 roughly along [1 0 3], and next to nothing at right angles to both. The spins keep mostly to one axis, roughly along [0 0 1]. Their component along it makes up 97% of their squared length, with each direction of k weighted by its splitting squared. But the spin–orbit field that splits the branches keeps less to one axis than the spins do, since they follow it more fully along some axes than along others. The field's share, which is the largest α² over the sum of α² along α's three principal axes, is 93%, and counts as the overall share. Rashba's pattern makes up 62% of the spins' squared length, with the same weights.", "Spins at the conduction edge: the band's two branches lie within 1 meV of each other. Near Γ they part by 2αk, with a linear coefficient α of 0.12 eV Å roughly along [1 0 2], under 0.05 along [0 1 0], and next to nothing at right angles to both. The spins keep mostly to one axis, along [0 1 0]. Their component along it makes up 92% of their squared length, with each direction of k weighted by its splitting squared. Rashba's pattern makes up 72% of the spins' squared length, with the same weights."]}, "run_times": {"this_property": ["r²SCAN+SOC single point with band energies (8 atoms, 48 k-points, with a search for the band edges over many further k-points): 27 s on 16 vCPUs (AMD EPYC)."]}}